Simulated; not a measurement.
{"formula": "TiNi", "space_group": "Pm-3m", "property": "the elastic constants, and the bulk, shear and Young's moduli", "method": {"name": "small strains, starting from the crystal as relaxed in BLYP", "program": "our DFT code", "run_in": "BLYP", "as_run": ["Our DFT code strained the relaxed crystal, in BLYP."], "in_general": "The cell is strained slightly along each independent direction, its atoms are relaxed, and the elastic constants are read from the stresses, in the ground state's own method and magnetic order. The moduli are Hill's means for a dense polycrystal at 0 K. They say how a perfect crystal gives at first, and nothing of when it yields or breaks. Our DFT code, VASP or ABINIT gives the forces and stresses, and our own scripts fit the constants to them. Outside our DFT code they also relax the atoms, and they correct VASP's stress for its cutoff."}, "notes": ["Our DFT code strained the relaxed crystal, in BLYP."], "caution": "Some of these results are doubtful; see the notes after them.", "structure": {"cell": {"a": 3.045}, "sites": [["Ti", "1a", 0, 0, 0], ["Ni", "1b", 0.5, 0.5, 0.5]], "relaxed_in": "BLYP", "starting_structure": "a calculated one from the Materials Project"}, "values": {"bulk_modulus_in_GPa": 146, "shear_modulus_in_GPa": 22, "Young's_modulus_in_GPa": 62}, "notes_on_the_results": {"notes": ["Elastic constants in GPa (atoms relaxed under strains of about 2%): C₁₁ = 159, C₁₂ = 139, C₄₄ = 36.5.", "A polycrystal, by Hill's mean: bulk modulus 146 GPa, shear modulus 21.8 GPa, Young's modulus 62.3 GPa, Poisson's ratio 0.43. The crystal is so anisotropic that the mean is only a rough guide, since Reuss's and Voigt's bounds put the shear modulus between 17.7 and 25.9 GPa."]}, "run_times": {"this_calculation": ["Our DFT code, BLYP relaxation in a fixed cell for the elastic constants, 2 runs (2 atoms, 27×27×27 k-mesh, 1 step): 5 to 13 s each on 16 vCPUs."]}}